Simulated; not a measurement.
{"formula": "PuTiF7", "space_group": "P2_1", "property": "Bader charges", "method": {"name": "r²SCAN+U (U = 1 eV on Pu and 1.4 eV on Ti), with Bader's analysis of the density", "program": "our DFT code", "known_error": "In our tests on over 100 crystals, our DFT code's and VASP's mean charges of an element differed by 0.01 e in the median, and by about 0.3 e at most, in perchlorates, where our DFT code's match a calculation with all the electrons."}, "notes": ["Sites are numbered by element in the order of the structure's list, and are given only where an element's atoms differ by 0.05 e or more.", "A Bader charge is not an oxidation state: in a salt it's usually smaller, and in an alloy it also counts how the atoms share the space.", "Our own script averages the atoms' charges, and gives any maximum of the density on a bond between two like atoms of a non-metal or metalloid to those atoms.", "The values leave out spin–orbit coupling.", "The remaining notes are on the crystal's structure and ground state.", "With spin–orbit coupling a gap in r²SCAN+U is usually too narrow, so it needn't be nearer the real one than the gap without.", "r²SCAN+U can choose the wrong magnetic order, or give one to a crystal that really has none."], "caution": "The crystal's structure or ground state is in some doubt; see the notes after the results.", "values": {"mean_charges_e": {"Pu": 2.43, "Ti": 2.6, "F": -0.72}, "charges_of_unlike_sites_e": {"F1": -0.77, "F2": -0.71, "F3": -0.71, "F4": -0.7, "F5": -0.72, "F6": -0.72, "F7": -0.72}, "mean_basin_volumes_Å3": {"Pu": 17.7, "Ti": 6.5, "F": 15.2}}, "structure": {"cell": {"a": 6.086, "b": 5.576, "c": 8.257, "beta": 101.12}, "sites": [["Pu", "2a", 0.1731, 0, 0.1821], ["Ti", "2a", 0.2983, 0.0139, 0.7149], ["F", "2a", 0.0849, 0.6566, 0.0284], ["F", "2a", 0.057, 0.8083, 0.7139], ["F", "2a", 0.11, 0.2811, 0.7141], ["F", "2a", 0.2479, 1.0063, 0.4865], ["F", "2a", 0.3546, 0.0289, 0.9488], ["F", "2a", 0.4641, 0.7299, 0.2875], ["F", "2a", 0.4931, 0.2609, 0.2662]], "relaxed_in": "r²SCAN+U (U = 1 eV on Pu and 1.4 eV on Ti)", "starting_structure": "a guess, made by putting other elements into another crystal's structure, and relaxing or resizing it with learned potentials"}, "ground_state": {"method": "r²SCAN+U", "program": "our DFT code", "energy_above_hull_meV_per_atom": 0, "magnetic_order": "ferromagnetic", "kind_of_order_is_decided_in_this_method": false}, "notes_on_the_results": {"notes": ["The basins leave out 5% of the cell, where the density is under 0.001 electrons per bohr³.", "The remaining notes are on the crystal's structure and ground state.", "The ground state's moments on plutonium are the spins alone, without the orbital moments that spin–orbit coupling brings. The real moments on plutonium, and their order, may be quite different, or they may vanish.", "The magnetic order is undecided, since the lowest states are too close to rank with confidence.", "The gap depends on the order: in r²SCAN+U and on the same k-points, another state, with opposed spins and no net moment, has a gap that is 0.07 eV wider."]}, "run_times": {"this_property": ["Our DFT code, r²SCAN+U single point with Bader charges (18 atoms, 144 k-points, spin-polarised): 2.7 min on 16 vCPUs (Intel Xeon)."]}}